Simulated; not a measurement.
{"formula": "K6MgO4", "space_group": "P6_3mc", "property": "Seebeck coefficient against doping and temperature", "of": {"carriers": "electrons"}, "method": {"name": "Boltzmann equation at a constant relaxation time, on HSE06's bands with spin–orbit coupling, as our own script fitted them to its levels and r²SCAN's", "program": "The DFT code and BoltzTraP2 26.3.1", "known_error": "In our only tests with gaps over 1 eV in r²SCAN, on three oxides and TiCoSb, whose gaps reach 2.2 eV, it fell short of all 14 measured coefficients, typically by a third."}, "notes": ["BoltzTraP2 interpolated the bands from 33 k-points that symmetry leaves distinct, and misses further points near the edges by about 2 meV.", "Each mass is that of one parabolic band with as many electrons and the same conductivity or Seebeck coefficient.", "The values without an axis are for grains of all orientations side by side.", "While one sign of carrier conducts, the coefficient depends on how the relaxation time changes with energy, and not on its length. The second set of values has scattering in proportion to the density of states, which in doped crystals missed measurements by more, nearly always falling short, and sometimes had the wrong sign.", "The highest power factor is sought among the dopings of 10¹⁷ to 10²¹ per cm³ that give the coefficient the carriers' own sign, and leave the Fermi level within 0.5 eV of the gap.", "Doping only moves the Fermi level in the static crystal's bands, which is crude at 10²¹ per cm³. Phonon drag and polarons are left out, and whether the crystal can be so doped or so heated isn't calculated.", "The remaining notes are on the crystal's structure and ground state.", "The gap in r²SCAN is typically 20 to 30% too narrow, by our tests."], "values": {"net_doping_per_cm3": [1e+18, 1e+19, 1e+20, 1e+21], "seebeck_coefficient_microvolt_per_K": {"300 K": [-418, -226, -77, -16], "600 K": [-510, -314, -136, -31], "900 K": [-563, -366, -180, -46]}, "seebeck_coefficient_with_scattering_by_density_of_states_microvolt_per_K": {"300 K": [-365, -178, -45, 16], "600 K": [-454, -260, -89, 19], "900 K": [-505, -308, -123, 9]}, "seebeck_coefficient_by_axis_microvolt_per_K": {"a": {"300 K": [-417, -226, -76, -7], "600 K": [-508, -312, -134, -10], "900 K": [-559, -362, -174, -15]}, "c": {"300 K": [-419, -227, -79, -29], "600 K": [-513, -317, -141, -59], "900 K": [-572, -375, -191, -84]}}, "conductivity_over_relaxation_time_1e18_per_ohm_m_s": {"300 K": [0.048, 0.48, 4.4, 25], "600 K": [0.045, 0.45, 4.2, 24], "900 K": [0.041, 0.41, 3.8, 22]}, "conductivity_over_relaxation_time_by_axis_1e18_per_ohm_m_s": {"a": {"300 K": [0.049, 0.48, 4.4, 22], "600 K": [0.045, 0.44, 4.1, 20], "900 K": [0.04, 0.4, 3.7, 18]}, "c": {"300 K": [0.048, 0.48, 4.5, 31], "600 K": [0.045, 0.45, 4.3, 31], "900 K": [0.042, 0.42, 4.0, 30]}}, "fermi_level_above_the_conduction_band_bottom_eV": {"300 K": [-0.06, 0.01, 0.13, 0.48], "600 K": [-0.18, -0.05, 0.11, 0.47], "900 K": [-0.32, -0.14, 0.07, 0.45]}, "conductivity_mass_in_electron_masses": {"300 K": [0.58, 0.59, 0.64, 1.1], "600 K": [0.63, 0.63, 0.68, 1.2], "900 K": [0.69, 0.69, 0.74, 1.3]}, "seebeck_mass_in_electron_masses": {"300 K": [0.56, 0.56, 0.57, 0.53], "600 K": [0.57, 0.57, 0.58, 0.51], "900 K": [0.57, 0.57, 0.58, 0.52]}, "highest_power_factor_over_relaxation_time_1e10_W_per_m_K2_s": {"300 K": 3.0, "600 K": 7.8, "900 K": 13}, "doping_at_that_power_factor_per_cm3": {"300 K": 3e+19, "600 K": 9e+19, "900 K": 1e+20}, "seebeck_coefficient_at_that_power_factor_microvolt_per_K": {"300 K": -137, "600 K": -144, "900 K": -155}, "gap_of_these_bands_eV": 3.14}, "structure": {"cell": {"a": 8.451, "c": 6.571}, "sites": [["K", "6c", 0.1444, 0.8556, 0], ["K", "6c", 0.4645, 0.5355, 0.322], ["Mg", "2b", "1/3", "2/3", 0.717], ["O", "2b", "1/3", "2/3", 0.0219], ["O", "6c", 0.2016, 0.7984, 0.6172]], "relaxed_in": "r²SCAN", "starting_structure": "a calculated one from the Materials Project"}, "ground_state": {"method": "r²SCAN", "program": "dft", "energy_above_hull_meV_per_atom": 0, "magnetic_order": "none"}, "notes_on_the_results": {"notes": ["The bands are r²SCAN's, corrected by a fit to HSE06's own levels at 34 k-points. Near the edges the fit misses a point that is left out of it by about 2 meV, on average.", "The bands have a gap of 3.14 eV, against a gap of 2.24 eV in r²SCAN with spin–orbit coupling.", "Within 0.3 eV of their bottom, the conduction bands have minima at Γ (one valley)."]}, "run_times": {"this_property": ["r²SCAN+SOC single point with band energies, 3 runs (22 atoms, 36 k-points): from 31 s (bands at 4 k-points) to 81 s (bands at 33 k-points) on 16 vCPUs, summing to 2.7 min.", "Gaussian-process model of a hybrid's correction to the bands, 3 runs: 1 s each on 4 vCPUs (AMD EPYC), summing to 3 s.", "HSE06+SOC single point with band energies, 3 runs (22 atoms, 12 k-points, light settings): from 6.1 min to 9.4 min (both of those: bands at 9 k-points) on 32 vCPUs (Intel Xeon), summing to 23 min.", "BoltzTraP2, band interpolation and Boltzmann transport (22 atoms, 48 bands, 33 irreducible k-points): 7 s on 4 vCPUs (AMD EPYC).", "BoltzTraP2, band interpolation and search for valleys (22 atoms, 48 bands, 33 irreducible k-points): 2 s on 4 vCPUs (AMD EPYC).", "Together these used 13 vCPU-hours."]}}